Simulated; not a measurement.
{"formula": "Nb3Sn", "space_group": "Pm-3n", "property": "relaxed structure and ground state", "method": {"name": "r²SCAN", "program": "ABINIT 10.8.3", "in_general": "The crystal is relaxed with density functional theory in ABINIT, a plane-wave PAW code, using r²SCAN, a meta-GGA functional, with spin. DFT starts from a learned potential's guess (PET-MAD or PET-OMat) where that lies near the starting structure, and from the starting structure too where the guess goes far. A few collinear magnetic orders are tried wherever a moment survives, and the relaxation keeps the starting symmetry unless such an order lowers it. All this is at 0 K, for perfectly ordered crystals, without zero-point energy, spin–orbit coupling, a Hubbard U or long-range dispersion forces. ABINIT's PAW files are the JTH set, which was made with PBE.", "caveats": ["Grey tin, the reference for Sn, really lies about 0.02 eV per atom below white tin, the metal (Mehl et al., arXiv:2010.07168), and r²SCAN makes that 0.13. So a metal's formation energy can be about 0.1 eV too high for each Sn atom, as our fit to measured intermetallics also finds, with a wide scatter. That changes its energy above competing phases only as far as elemental Sn is one of those competing phases."]}, "notes": ["Grey tin, the reference for Sn, really lies about 0.02 eV per atom below white tin, the metal (Mehl et al., arXiv:2010.07168), and r²SCAN makes that 0.13. So a metal's formation energy can be about 0.1 eV too high for each Sn atom, as our fit to measured intermetallics also finds, with a wide scatter. That changes its energy above competing phases only as far as elemental Sn is one of those competing phases."], "caution": "Some of these results are doubtful; see the notes after them.", "values": {"volume_Å3_per_atom": 18.63, "density_g_per_cm3": 8.86, "formation_energy_eV_per_atom": -0.223, "band_gap_eV": 0.0, "magnetic_order": "ferromagnetic", "net_spin_moment_μB_per_formula_unit": 0.5, "largest_atomic_spin_moment_μB": 0.09}, "structure": {"cell": {"a": 5.302}, "sites": [["Nb", "6c", 0.25, 0, 0.5], ["Sn", "2a", 0, 0, 0]], "relaxed_in": "r²SCAN", "starting_structure": "a measured one from the Crystallography Open Database", "before_relaxation": {"space_group": "Pm-3n", "cell": {"a": 5.289}, "sites": [["Nb", "6c", 0.25, 0, 0.5], ["Sn", "2a", 0, 0, 0]]}}, "measured": ["Measured at an unlisted temperature: a = 5.289 Å (Transactions of the Metallurgical Society of AIME 230, 1494, 1964; COD 1523423). The relaxed volume is 0.7% larger."], "notes_on_the_results": {"notes": ["Relaxed Nb₃Sn: space group Pm-3n, 8 atoms in the primitive cell, 18.63 Å³ per atom, 8.86 g/cm³", "Neighbours: Nb has 10 Nb (2 at 2.65 and 8 at 3.25 Å) and 4 Sn at 2.96 Å. Sn has 12 Nb at 2.96 Å [icosahedron].", "Formation energy: −0.223 eV per atom, from bcc Nb (space group Im-3m) and grey Sn (space group Fd-3m).", "Magnetism: undecided, since the lowest states are too close to rank with confidence. One has no moments, and the results here are for another, which is ferromagnetic, with a net moment of 0.50 μB per formula unit (μ₀M = 0.079 T). The moments within atomic spheres, whose radii are about 0.4 of each atom's shortest bond and so grow with it, are Nb 0.09 μB. DFT often gives a metal weak moments that the real one lacks, so these may not be real.", "This is the lowest state found from seven collinear starts. On the structure relaxed from parallel spins, rougher runs with fewer k-points give the states these energies in meV per Nb: parallel, −1.4; no moments, 0. With the full k-points, and relaxed only where that promised a gain, the best other state lies 1.9 meV per Nb higher.", "Band gap (r²SCAN): none, so it is a metal. The density of states at the Fermi level, averaged over about 0.1 eV, is 1.40 per eV per atom. Its spin polarisation is 18%, in favour of the minority spin."]}, "run_times": {"this_calculation": ["The learned potential PET-MAD, first guess at the structure, which DFT may not use (8 atoms): 15 s on 4 vCPUs (AMD EPYC).", "ABINIT, r²SCAN single point, 10 runs: from 62 s (8 atoms, 32 k-points, spin-polarised, light settings) to 30 min (16 atoms, 128 k-points, spin-polarised, light settings) on 16 vCPUs (AMD EPYC), summing to 1.8 h.", "The learned potential PET-OMat, finite-difference Hessian to precondition DFT's relaxation, 2 runs (8 atoms): 10 s each on 4 vCPUs (Intel Xeon).", "ABINIT, r²SCAN relaxation, 2 runs (8 atoms, 128 k-points, spin-polarised, 3 steps): 9.5 to 17 min each on 16 vCPUs (AMD EPYC).", "ABINIT, r²SCAN single point with band energies (8 atoms, 500 k-points, bands at 48 k-points, spin-polarised): 9.2 min on 16 vCPUs (AMD EPYC).", "Together these used 38 vCPU-hours."]}}